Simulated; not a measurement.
{"formula": "TlNpSnCl6", "space_group": "P-31c", "property": "effective masses", "method": {"name": "r²SCAN+rVV10 without spin–orbit coupling or phonons, as the bare bands' conductivity masses, averaged over each edge's carriers at 300 K", "program": "The DFT code and BoltzTraP2 26.3.1"}, "notes": ["A carrier's mass is the harmonic mean over directions.", "The distance to the next band is the least at one k-point, among the states within 0.1 eV of the edge.", "The masses are averaged over magnetic domains.", "The moments are held in their order, which a real crystal may have lost at 300 K. Another order, even of nearly the same energy, can halve or double a heavy mass.", "Values are capped at 50 mₑ. A heavier mass is only rough, and the interpolation's noise can make it far too light.", "In reality an actinide's 5f bands are much changed by spin–orbit coupling and by correlation, which are left out, so the figures for any edge that is made of them are only a rough guide.", "The remaining notes are on the crystal's structure and ground state.", "A partly filled 5f shell has several states in r²SCAN, and a calculation can end in one that is up to 0.1 eV per atom above the lowest, with another gap and another ranking of the magnetic orders.", "The ground state's moments on neptunium are the spins alone, without the orbital moments that spin–orbit coupling brings. The real moments on neptunium, and their order, may be quite different, or they may vanish.", "r²SCAN puts the filled 5f levels of neptunium too high and the empty ones too low, so the real gap may be much wider than r²SCAN's, as it was by 1.5 to 2 eV in our tests of three dioxides.", "With spin–orbit coupling a gap in r²SCAN+rVV10 is usually too narrow, so it needn't be nearer the real one than the gap without.", "r²SCAN+rVV10 can choose the wrong magnetic order, or give one to a crystal that really has none."], "caution": "Some of these results are doubtful; see the notes after them.", "values": {"electron_mass_mₑ": "over 50", "electron_masses_by_direction_mₑ": {"in the ab plane": "over 50", "along c": "over 50"}, "electron_density_of_states_mass_mₑ": 16, "effective_density_of_conduction_states_at_300_K_per_cm3": 1.6e+21, "distance_to_the_next_conduction_band_of_its_spin_eV": 0.0, "hole_mass_mₑ": "over 50", "hole_masses_by_direction_mₑ": {"in the ab plane": "over 50", "along c": "over 50"}, "hole_density_of_states_mass_mₑ": 16, "effective_density_of_valence_states_at_300_K_per_cm3": 1.6e+21, "distance_to_the_next_valence_band_of_its_spin_eV": 0.0}, "structure": {"cell": {"a": 7.363, "c": 12.649}, "sites": [["Tl", "2b", 0, 0, 0], ["Np", "2c", "1/3", "2/3", 0.25], ["Sn", "2d", "2/3", "1/3", 0.25], ["Cl", "12i", 0.0086, 0.3719, 0.1297]], "relaxed_in": "r²SCAN+rVV10", "starting_structure": "a calculated one from the Alexandria database"}, "ground_state": {"method": "r²SCAN+rVV10", "program": "dft", "energy_above_hull_meV_per_atom": 92, "magnetic_order": "antiferromagnetic", "kind_of_order_is_decided_in_this_method": false}, "notes_on_the_results": {"notes": ["Electrons: 140 mₑ in the ab plane and 320 along c, with a harmonic mean of 180. Their density-of-states mass, with all bands and valleys, is 16.1 mₑ. At the edge's own wavevector, the next band of its spin lies 0.02 eV higher. Among the states within 0.1 eV of the edge, that vertical distance falls to zero.", "Holes: 76 mₑ in the ab plane and 430 along c, with a harmonic mean of 100. Their density-of-states mass, with all bands and valleys, is 16.0 mₑ. At the edge's own wavevector, the next band of its spin lies 0.02 eV lower. Among the states within 0.1 eV of the edge, that vertical distance falls to zero.", "HSE06 puts a band edge in another valley, so the masses may differ from these.", "The gap of these bands, 1.87 eV, is well under HSE06's, 3.69, so their edges may be other states than the real ones, or have other shapes.", "The magnetic cell is twice as large as the crystal's primitive cell. That folds the bands, so the next band can be the same one, brought from another wavevector.", "The remaining notes are on the crystal's structure and ground state.", "The magnetic order is undecided, since the states that were compared may fill their orbitals differently.", "In its magnetic order, a distortion strains the crystal by up to 0.7% and shifts atoms by up to 0.04 Å, which is averaged out in the structure that is given.", "The ground state's band edges weren't searched for again with spin–orbit coupling, so its gap with that may be too wide."], "on_the_method": {"known_error": "We have no test on magnets or on bands as narrow as its electrons' and holes', whose masses depend strongly on the functional, and whose real carriers often hop as small polarons."}}, "run_times": {"this_property": ["r²SCAN+rVV10 single point with band energies, 7 runs (36 atoms, 45 k-points, spin-polarised): from 2.7 min (bands at 1 k-point) to 27 min (bands at 160 k-points) on 16 vCPUs, summing to 83 min.", "BoltzTraP2, band interpolation and Boltzmann transport (36 atoms, 28 bands, 28 irreducible k-points): 5 s on 4 vCPUs (AMD EPYC).", "Together these used 22 vCPU-hours."]}}